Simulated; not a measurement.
{"property": "capture of carriers at a defect's level", "host": "α-Al₂O₃", "formula": "Al2O3", "space_group": "R-3c", "defect": "N on a site of O next to Zn on a site of Al", "symbol": "N_O–Zn_Al", "level": "(0/-1)", "series": ["Capture at the levels of N_O–Zn_Al in α-Al₂O₃", "Capture at the (0/-1) level of N_O in α-Al₂O₃, alone and with a neighbouring defect", "Capture at the (0/-1) level of Zn_Al in α-Al₂O₃, alone and with a neighbouring defect"], "method": "Every value is calculated by DFT, and not measured, in our plane-wave PAW DFT code. Each is under its method's name: the screened hybrid HSE06; DD-r²SCAN, which is r²SCAN with a share of 1/ε∞ = 0.322 of unscreened exact exchange; the middle-range hybrid HISS; or plain r²SCAN, whose gap is too narrow. The cell has 190 sites, on r²SCAN's lattice, with one mean-value k-point and smooth cutoffs centred on 510 eV (HSE06 and HISS) and 540 eV (DD-r²SCAN and r²SCAN). Each charge's start came from a search of many sites, shapes and spins in r²SCAN and HSE06, on an earlier build. HSE06 relaxed those starts. To find two states that a downhill path joins, one charge's structure is then given the other charge and relaxed. Each method relaxed both states at those spins, and followed each along the line through the minima, with closed shells kept unpolarised. Lower electronic states were searched for at both minima's structures, and not at the other points. The points take a looser SCF tolerance than the default, which moved a test's energy by under 0.2 meV. Where the carrier leaves its orbital on the defect, the difference of the two curves is extended as a straight line. Levels have Kumagai and Oba's correction (Phys. Rev. B 89, 195205), and count from that method's own band edges. The ions beyond the cell are added, as a second vibration that a point charge displaces, to the relaxation energies, Huang–Rhys factors, light, barriers and cross-sections. Cross-sections follow Alkauskas, Yan and Van de Walle (Phys. Rev. B 90, 075202), on each method's anharmonic curves. All take HSE06's electron–phonon coupling with the bands within 26 meV of the edge, uncorrected for the cell's charge, and a point charge's Sommerfeld factor at HSE06's harmonic mean mass. That analysis is by our own code. There is no spin–orbit coupling, dispersion term, vibrational entropy or narrowing of the gap by vibrations.", "lab_check": {"result": "This kind missed most of the marks that were set before it was compared with measurements. Only its levels passed. The figures are HSE06's, mostly for Si, Ge and GaN, and no gate oxide or silicon nitride was checked.", "levels": "Passed in HSE06 and DD-r²SCAN, and missed in the other two. 55 of 57 were found, and missed by 0.13 eV on average (10% of the gap), and by up to 0.67. DD-r²SCAN's missed by 0.13, HISS's by 0.18 and r²SCAN's by 0.28. Differences within a host missed by 0.14 eV, which is 90% of their mean size, though those over 0.2 eV had the right sign in 93% of pairs. The only three in oxides (Ga₂O₃ and ZnO) were all about 0.4 eV too shallow (34 to 71% of their depth). HSE06's gaps of GaN and AlN are 8% too narrow, and the other hybrids' 5 to 16% too wide. Oxides' gaps may be further off.", "relaxation_energies": "Missed. 20 were too large by 0.17 eV on average (53% of the measured mean), as an offset and not a factor, and the other hybrids' were larger still. In GaN about 0.07 eV of that comes from how the measured ones are defined. Changes within a host were good to 28%, and those over 0.1 eV had the right sign in 96% of pairs. Ten phonon energies were 37% too low, largely as they leave out the ions beyond the cell.", "light": "Missed. All 16 energies were too low, by 0.45 eV on average (17%; DD-r²SCAN's missed by 12% and HISS's by 11%) and by up to 1.3 in ZnO, though changes over 0.2 eV within a host all had the right sign. Ten widths in GaN were within 11% on average, but their order was unreliable.", "cross_sections": "Missed badly. 30 of 44 got a value. The 16 that release under three times their relaxation energy were off by a median factor of 10, and by up to 10⁵. The other 14 were off by a median factor of about 6,000, and by up to 10¹⁰ or more, nearly all too low, as were all 7 at attractive centres.", "barriers": "Missed. The cross-sections' own had a value for only 11, which missed by 0.02 eV on average, or as much as their size. Of the 16 classical barriers on the curves, 8 were under 0.1 eV, and the rest were 0.12 to 2.3 eV. So a high barrier or a small cross-section here doesn't show that the real capture is slow."}, "known_error": "A random sample, of 69 levels of 25 defects, was repeated in HSE06 in a cell about twice as large, at one k-point. In gaps over 2 eV the levels moved by 0.3% of the gap on average, the relaxation energies by 1.5% of their mean and the barriers by 5% of theirs. In narrower gaps those were 1.3%, 7% and 27%, the last mostly in a few cases. Cross-sections typically moved under twofold, but at worst by over 10⁵ (in Ge). By the later, fuller set of those repeats, about one in nine distances between the minima, and one in seven Huang–Rhys factors, moved by 10% or more. Searching 26 crossings in all coordinates changed their barriers by about 20% of their mean, and lowered 5 by over 0.1 eV. In a small cell, VASP's HSE06 repeated 172 sums of the two relaxation energies to 0.3% of their mean in the wider gaps, and to 0.5% in the narrower. In one more it ended in another electronic state, and was 55% higher. A barrier that rests on an extended curve is rough. Searching 61 defects again, with three times the random moves, found a lower state at 7 of their 183 stable charges (4%).", "definitions": "Q is the mass-weighted distance along the straight line from the higher charge's minimum (x = 0) to the lower's (x = 1). A charge's relaxation energy is its energy at the other's structure above its own minimum. Its phonon energy is from the cell's curvature along Q about that minimum, and its Huang–Rhys factor counts the phonons in its relaxation. A barrier on the curves is the least classical energy at which the two states meet, with the carrier at its band's edge. Tunnelling or a crossing off the line can make a real activation energy far lower, and a repulsive centre's field adds to it. Marcus's is (released − λ)²/4λ, for the mean relaxation energy λ, where the two are within twofold. A capture is inverted if it releases more than the final charge's relaxation energy. Light's energies are vertical ones, between the level and that band's edge. They're given where they lie in the gap and both charges keep the carrier on the defect, and don't show that it glows. A width is at half height, for a Gaussian. It takes one vibration along the line for all those in the cell, and so is narrower than they would give wherever soft and stiff ones both take part. A cross-section is for direct capture by many phonons alone, into one final structure, and is the coefficient over √(3kT/m), with the density-of-states mass. It leaves out capture through excited or hydrogen-like states, other vibrations, Auger capture and light, so a real one can be far larger. The carrier is taken to be in its band, though many oxides trap holes by themselves. A host's atom between the sites, with an empty site beside it, has sometimes just swung aside by about 1 Å, with its bonds whole. A small v is a vacancy.", "band_gap_eV": {"HSE06": 8.11, "DD-r²SCAN": 10.15, "HISS": 9.45, "r²SCAN": 7.15}, "level_above_valence_band_eV": {"HSE06": 2.04, "DD-r²SCAN": 3.1, "HISS": 2.63, "r²SCAN": 1.37}, "distance_between_the_minima_u½Å": {"HSE06": 1.66, "DD-r²SCAN": 1.83, "HISS": 1.83, "r²SCAN": 1.39}, "longest_move_of_an_atom_Å": {"HSE06": 0.16, "DD-r²SCAN": 0.19, "HISS": 0.19, "r²SCAN": 0.13}, "part_of_each_relaxation_energy_from_ions_beyond_the_cell_eV": 0.39, "states": [{"charge": 0, "net_spin_μB": 2, "structure_in_HSE06": "One N lies on a 4-fold site of O, with 3 Al at 1.90 to 2.24 Å and 1 Zn at 2.28 Å. One Zn lies on a 6-fold site of Al, with 5 O at 1.91 to 2.22 Å and 1 N at 2.28 Å. Those two atoms are 2.28 Å apart.", "relaxation_energy_eV": {"HSE06": 1.27, "DD-r²SCAN": 1.52, "HISS": 1.54, "r²SCAN": 1.01}, "phonon_energy_meV": {"HSE06": 53, "DD-r²SCAN": 54, "HISS": 54, "r²SCAN": 54}, "Huang_Rhys_factor": {"HSE06": 20.0, "DD-r²SCAN": 25.0, "HISS": 25.0, "r²SCAN": 15.0}}, {"charge": -1, "net_spin_μB": 1, "structure_in_HSE06": "One N lies on a 4-fold site of O, with 3 Al at 1.86 to 1.94 Å and 1 Zn at 2.20 Å. One Zn lies on a 6-fold site of Al, with 5 O at 1.94 to 2.19 Å and 1 N at 2.20 Å. Those two atoms are 2.20 Å apart.", "relaxation_energy_eV": {"HSE06": 1.53, "DD-r²SCAN": 1.75, "HISS": 1.76, "r²SCAN": 1.27}, "phonon_energy_meV": {"HSE06": 63, "DD-r²SCAN": 63, "HISS": 63, "r²SCAN": 65}, "Huang_Rhys_factor": {"HSE06": 22.0, "DD-r²SCAN": 25.0, "HISS": 25.0, "r²SCAN": 17.0}}], "electron_capture": {"reaction": "N_O–Zn_Al(0) + e⁻ → N_O–Zn_Al(-1)", "centre": "neutral", "energy_released_eV": {"HSE06": 6.07, "DD-r²SCAN": 7.05, "HISS": 6.82, "r²SCAN": 5.78}, "barrier_rests_on_an_extended_curve_in": "HSE06, DD-r²SCAN, HISS and r²SCAN", "barrier_on_the_curves_eV": {"HSE06": "over 2.5", "DD-r²SCAN": "over 2.5", "HISS": "over 2.5", "r²SCAN": "over 2.5"}, "Marcus's_barrier_eV": {"HSE06": "over 2.5", "DD-r²SCAN": "over 2.5", "HISS": "over 2.5", "r²SCAN": "over 2.5"}, "emitted_light_eV": {"HSE06": 4.54, "DD-r²SCAN": 5.3, "HISS": 5.06, "r²SCAN": 4.52}, "its_width_at_0_K_eV": {"HSE06": 0.78, "DD-r²SCAN": 0.81, "HISS": 0.81, "r²SCAN": 0.74}, "absorbed_light_that_frees_the_carrier_eV": {"HSE06": 7.34, "DD-r²SCAN": 8.57, "HISS": 8.35, "r²SCAN": 6.79}, "doubts_on_the_cross_section": "In HSE06 the capture releases over three times its relaxation energy, where one vibration gives far too little, and other routes usually take over.", "direct_multiphonon_cross_section_at_300_K_cm²": {"HSE06": "under 1e-24", "DD-r²SCAN": "under 1e-24", "HISS": "under 1e-24", "r²SCAN": "under 1e-24"}, "in_HSE06": {"coupling_eV_per_u½Å": 0.017, "coupling_taken_at": "N_O–Zn_Al(-1)", "Sommerfeld_factor_at_300_K": 1.0}}, "hole_capture": {"reaction": "N_O–Zn_Al(-1) + h⁺ → N_O–Zn_Al(0)", "centre": "attractive", "energy_released_eV": {"HSE06": 2.04, "DD-r²SCAN": 3.1, "HISS": 2.63, "r²SCAN": 1.37}, "barrier_rests_on_an_extended_curve_in": "DD-r²SCAN and r²SCAN", "barrier_on_the_curves_eV": {"r²SCAN": 0.05}, "Marcus's_barrier_eV": {"HSE06": 0.07, "DD-r²SCAN": 0.33, "HISS": 0.15, "r²SCAN": 0.01}, "emitted_light_eV": {"HSE06": 0.77, "DD-r²SCAN": 1.58, "HISS": 1.09, "r²SCAN": 0.36}, "its_width_at_0_K_eV": {"DD-r²SCAN": 0.71, "HISS": 0.72}, "absorbed_light_that_frees_the_carrier_eV": {"HSE06": 3.57, "DD-r²SCAN": 4.85, "HISS": 4.39, "r²SCAN": 2.63}, "doubts_on_the_cross_section": "An attractive centre often captures much faster through its hydrogen-like states. A value over 2.0e-14 cm² passes what s-wave scattering allows at 300 K, so it only shows that the capture is very fast.", "direct_multiphonon_cross_section_at_300_K_cm²": {"HSE06": 5.5e-15, "DD-r²SCAN": 6.9e-18, "HISS": 9.2e-16, "r²SCAN": 3.6e-14}, "its_range_among_the_hybrids_in_decades": 2.9, "in_HSE06": {"coupling_eV_per_u½Å": 0.031, "coupling_taken_at": "N_O–Zn_Al(0)", "Sommerfeld_factor_at_300_K": 15.0, "coefficient_at_300_K_cm³_per_s": 4.4e-08, "cross_section_cm²": {"150 K": 9.3e-15, "450 K": 4.9e-15}, "its_activation_energy_near_300_K_eV": -0.01}}, "agreement_between_methods": {"the_level_lies": {"in the gap's lower half": "HSE06, DD-r²SCAN, HISS and r²SCAN"}, "the_lower_barrier_on_the_curves_is": {"the hole's": "HSE06, DD-r²SCAN, HISS and r²SCAN"}, "the_electron's_capture_is": {"inverted": "HSE06, DD-r²SCAN, HISS and r²SCAN"}, "the_hole's_capture_is": {"inverted": "HSE06, DD-r²SCAN, HISS and r²SCAN"}, "range_of_λ_among_the_hybrids_as_percent_of_its_mean": 16}, "atoms_in_HSE06": {"orbital_that_takes_the_carrier": "By Löwdin's projections at x = 0.5 and one k-point, which can make like atoms differ, it has 62% on N1 (mostly p) and 9% on O4 (mostly p), and 1% on the half of the atoms that is furthest from the defect.", "bonds_and_near_distances_that_change_most_Å_from_0_to_-1": ["Al3–N1 2.235 → 1.943", "O7–Al1 1.865 → 1.968", "Al3–O8 1.804 → 1.890", "N1–Zn1 2.283 → 2.201", "Al2–N1 1.939 → 1.858", "O6–Al4 2.029 → 1.955"], "columns": "atom | place at x = 0, in Å from the defect's middle | move to x = 1, in Å | moments at x = 0 and 1, in μB | Bader charges likewise", "nearest_atoms": ["N1 | -0.85 -0.01 -0.77 | 0.13 0.01 -0.09 | 1.37 0.68 | -1.06 -1.68", "Zn1 | 0.85 0.01 0.77 | -0.01 0.00 -0.06 | 0.07 0.06 | 1.38 1.38", "Al1 | -1.61 -1.47 0.19 | 0.05 0.11 -0.07 | 0.04 0.03 | 2.58 2.57", "O1 | 2.63 -0.08 1.44 | 0.00 -0.01 0.00 | 0.01 0.00 | -1.63 -1.64", "O2 | 0.02 1.63 1.41 | 0.01 0.01 0.01 | 0.03 0.03 | -1.62 -1.63", "O3 | -0.19 -1.47 1.47 | 0.01 0.01 0.00 | 0.01 0.01 | -1.63 -1.64", "Al2 | -1.59 1.52 -1.70 | 0.00 -0.07 0.07 | 0.05 0.03 | 2.58 2.57", "O4 | 1.55 -1.22 -0.84 | 0.09 -0.05 -0.01 | 0.07 0.00 | -1.63 -1.68", "O5 | 1.54 1.35 -0.86 | 0.04 0.03 0.02 | 0.03 0.02 | -1.67 -1.67", "Al3 | 0.93 0.08 -2.12 | -0.09 -0.02 0.10 | 0.05 0.02 | 2.58 2.58", "O6 | 0.08 -1.40 -2.90 | 0.02 -0.05 -0.04 | 0.04 0.02 | -1.70 -1.72", "O7 | -2.33 -2.66 1.43 | 0.00 0.04 -0.02 | 0.00 0.00 | -1.73 -1.72", "O8 | 2.52 0.16 -2.97 | -0.03 0.01 0.02 | 0.00 0.00 | -1.73 -1.73", "Al4 | 0.83 -2.71 -4.25 | -0.01 0.00 0.01 | 0.00 0.00 | 2.59 2.59"]}, "curves_in_HSE06": {"columns": "x | Q in u½Å | the cell's energy in eV above its own minimum, of N_O–Zn_Al(0) | of N_O–Zn_Al(-1). Brackets mark a point that the curve leaves out, as one charge's electrons are changing their state there or before it, and a dash one that wasn't obtained.", "points": ["-1.64 | -2.73 | 2.606 | –", "-1.21 | -2.02 | 1.405 | (5.026)", "-0.80 | -1.33 | 0.605 | 3.432", "-0.39 | -0.65 | 0.144 | 2.127", "0.00 | 0.00 | 0.000 | 1.139", "0.25 | 0.42 | 0.057 | 0.658", "0.50 | 0.83 | 0.226 | 0.301", "0.75 | 1.25 | 0.502 | 0.078", "1.00 | 1.66 | 0.877 | 0.000", "1.34 | 2.23 | 1.513 | 0.157", "1.65 | 2.75 | (2.200) | 0.625", "1.96 | 3.26 | – | 1.432", "2.25 | 3.75 | – | 2.642"]}, "host_crystal": {"primitive_cell_Å": ["-4.7596 0.0000 0.0000", "2.3798 -4.1219 0.0000", "-2.3798 1.3740 4.3321"], "supercell_matrix": [[-2, -3, -1], [0, 2, -1], [3, 0, -1]], "nearest_image_Å": 12.7, "means_over_directions_in_r²SCAN": {"optical_permittivity": 3.1, "static_permittivity": 10.1, "mean_longitudinal_optical_phonon_meV": 108}, "masses_of_one_band_and_valley_in_HSE06": {"electron": {"density_of_states": 0.38, "harmonic_mean": 0.38}, "hole": {"density_of_states": 2.1, "harmonic_mean": 0.9}}}, "run_times": ["HSE06 relaxation and search for lower electronic states in our DFT code, 3 runs (190 atoms): 21 to 29 s each on one H100.", "HSE06 in our DFT code: both charges' relaxations, the points of both curves, and the searches for lower electronic states (190 atoms): 184 s on one H100.", "HSE06 relaxation of the perfect supercell, and band edges in the primitive cell, in our DFT code (190 atoms): 22 s on one H200.", "HSE06 electron–phonon couplings with the band edges in our DFT code (190 atoms): 134 s on one H100.", "DD-r²SCAN in our DFT code: both charges' relaxations, the points of both curves, and the searches for lower electronic states (190 atoms): 316 s on one H100.", "DD-r²SCAN relaxation of the perfect supercell, and band edges in the primitive cell, in our DFT code (190 atoms): 14 s on one H200.", "HISS in our DFT code: both charges' relaxations, the points of both curves, and the searches for lower electronic states (190 atoms): 288 s on one H100.", "HISS relaxation of the perfect supercell, and band edges in the primitive cell, in our DFT code (190 atoms): 28 s on one H200.", "r²SCAN in our DFT code: both charges' relaxations, the points of both curves, and the searches for lower electronic states (190 atoms): 722 s on 32 vCPUs (Intel Xeon 6975P-C).", "r²SCAN relaxation of the perfect supercell, and band edges in the primitive cell, in our DFT code (190 atoms): 12 s on 32 vCPUs (AMD EPYC)."]}